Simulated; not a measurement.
{"formula": "Sr2SmCu2TaO8", "space_group": "P4/mmm", "property": "effective masses", "method": {"name": "r²SCAN without spin–orbit coupling or phonons, as the bare bands' conductivity masses, averaged over each edge's carriers at 300 K", "program": "Our DFT code and BoltzTraP2 26.3.1", "known_error": "We have no test on magnets, whose masses depend strongly on the functional."}, "notes": ["A carrier's mass is the harmonic mean over directions.", "The distance to the next band is the least at one k-point, among the states within 0.1 eV of the edge.", "Spin–orbit coupling on its heavy atoms can change the masses markedly.", "Real 4f levels, which are left out, can lie within the gap, and then take the place of a band edge.", "The moments are held in their order, which a real crystal may have lost at 300 K. Another order, even of nearly the same energy, can halve or double a heavy mass.", "The remaining notes are on the crystal's structure and ground state.", "A real form can lie above another if it is made at high pressure or temperature. DFT can also misrank two forms, as r²SCAN puts rutile above anatase, and hcp Co above bcc.", "Sm is calculated as trivalent, with its 4f electrons held in the core, so their moment and levels are left out. Its PAW file is pslibrary's, regenerated with an added f projector that was set by agreement with VASP.", "Sm's empty 4f level may really lie below the conduction band, and narrow the gap.", "The ground state's values with spin–orbit coupling are our DFT code's without it, plus the changes that VASP finds in r²SCAN, since our DFT code can't add it with our PAW files that hold 4f electrons in the core.", "r²SCAN can choose the wrong magnetic order, or give one to a crystal that really has none."], "caution": "Some of these results are doubtful; see the notes after them.", "values": {"electron_mass_mₑ": 1.0, "electron_masses_by_direction_mₑ": {"in the ab plane": 0.8, "along c": 2.3}, "electron_density_of_states_mass_mₑ": 1.7, "effective_density_of_conduction_states_at_300_K_per_cm3": 5.4e+19, "distance_to_the_next_conduction_band_of_its_spin_eV": 0.0, "hole_mass_mₑ": 0.72, "hole_masses_by_direction_mₑ": {"in the ab plane": 0.49, "along c": 9.8}, "hole_density_of_states_mass_mₑ": 3.9, "effective_density_of_valence_states_at_300_K_per_cm3": 1.9e+20, "distance_to_the_next_valence_band_of_its_spin_eV": 0.0}, "structure": {"cell": {"a": 3.905, "c": 11.61}, "sites": [["Sr", "2g", 0, 0, 0.2998], ["Sm", "1a", 0, 0, 0], ["Cu", "2h", 0.5, 0.5, 0.141], ["Ta", "1d", 0.5, 0.5, 0.5], ["O", "2e", 0, 0.5, 0.5], ["O", "2h", 0.5, 0.5, 0.331], ["O", "4i", 0, 0.5, 0.1291]], "relaxed_in": "r²SCAN", "starting_structure": "a calculated one from the Materials Project"}, "ground_state": {"method": "r²SCAN", "program": "our DFT code", "energy_above_hull_meV_per_atom": 20, "magnetic_order_without_4f_moments": "antiferromagnetic"}, "notes_on_the_results": {"notes": ["Two bands of one spin meet at the conduction bottom.", "Two bands of one spin meet at the valence top.", "The gap of these bands, 0.60 eV, is well under HSE06's, 2.87, but HSE06 can overstate the gaps of such compounds, so either may be the nearer.", "The magnetic cell is twice as large as the crystal's primitive cell. That folds the bands, so the next band can be the same one, brought from another wavevector.", "The remaining notes are on the crystal's structure and ground state.", "The crystal lies 20 meV per atom above another structure of this formula, one from the Materials Project in space group I4/mcm.", "Without a U, the gap in r²SCAN of a compound with moments on an open d shell can be several times too narrow."]}, "run_times": {"this_property": ["Our DFT code, r²SCAN single point with band energies, 7 runs (28 atoms, 100 k-points, spin-polarised): from 18 s (bands at 1 k-point) to 71 s (bands at 320 k-points) on 16 vCPUs (AMD EPYC), summing to 6.0 min.", "BoltzTraP2, band interpolation and Boltzmann transport (28 atoms, 12 bands, 612 irreducible k-points): 10 s on 4 vCPUs (Intel Xeon).", "Together these used 96 vCPU-minutes."]}}